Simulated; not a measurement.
{"what": "The least recoil energy that knocks Ti off a surface, as in sputtering and in the ion step of plasma atomic layer etching", "surface": "bare TiN(100), then modified (N replaced by O: 8 in the cell, or 11.2 per nm²)", "kick": "It's given to the Ti atom, along the outward normal.", "series": "Other records change the material, its ending, the modifier, its coverage, the kicked atoms or the angle.", "method": "Born–Oppenheimer molecular dynamics in plane-wave PAW DFT, with r²SCAN in VASP, a cutoff of 400 eV and no dipole correction. It has a shifted 2×2 mesh, Gaussian smearing of 0.2 eV, whose free energy it follows, and the PAW files N, O and Ti_pv.", "search": "The kicked atoms are given one common velocity, and the rest start still, at 0 K. Velocity Verlet moves them on VASP's forces, with no thermostat and a time step that keeps each move under about 0.1 Å. As bonds stretch, the electrons are solved again from spin-polarised starts, and a lower state is taken. A trial near the threshold then goes back to about where that state became the lower. The energy that it still gains is added to the outward motion of the kicked atoms and their ligands. A trial ends once the leading atom has turned back, or has come clear, with whatever it carries, by 2.5 Å more than the covalent radii's sum and at least 4 Å, or by 0.8 Å less once it's over the whole slab and pulled by under 0.2 eV/Å. One that does neither in 1.6 ps or 700 steps, or that nears the slab's next image, counts as not leaving. One that is clear counts as leaving if it has energy to spare. That is its kinetic energy along the normal, less the binding that remains and the numerical drift of the total energy, of which a hot molecule, or one with atoms that weren't kicked, is charged only its rise's share. The binding comes from the slab and the fragment calculated apart, each neutral and as it stands. Kicks are tried until one that takes it off and one that doesn't lie within 6%. That assumes that a stronger kick never does less, which can fail where the atom runs into others or can take them with it. Where that seemed likely, a weaker kick was tried too.", "limits": "This is one site and one direction, and counts only the first flight. What leaves is taken to be neutral, and the electrons stay in their lowest state that was found. Their total spin is free to change, which a real flight may be too quick for, and would then cost more. There are no vibrations, which would spread the threshold, and no spin–orbit coupling, which would lower it for a heavy open-shell atom. It isn't the ion energy at which sputtering begins, since an ion passes on only part of its energy, and that has to be turned outwards.", "check_against_measurements": "Three thresholds in r²SCAN were checked against electron-beam damage. A threshold's largest part is the energy to free an atom, which was checked by 24 elements' cohesive energies, without zero-point or spin–orbit terms. In r²SCAN those are a mean of 0.36 eV (6%) off, and the differences between elements 0.51 eV (25%), of which 94% have the right sign. The three thresholds meet the marks that were set beforehand, and those differences miss theirs, of 20%. Neither check has a surface of this sort, so it's unchecked.", "slab": "Ti₃₂N₂₄O₈, over 71 Å². The slab was cut from the bulk crystal, with 4 atomic layers. The lowest 2 are held at the bulk's places. The modified layer is the lowest, in r²SCAN+rVV10 in our DFT code, of those that learned potentials proposed after 17,335 trial structures. A plasma leaves a layer that is less ordered, and often thicker. Its lattice is r²SCAN+rVV10's, from our DFT code. Its free atoms were relaxed in r²SCAN in VASP, to a largest force of 0.04 eV/Å.", "threshold_in_r²SCAN": {"eV": 5.8, "between_eV": [5.645, 5.955], "found": "as the middle of those two kicks, to within 2.7%", "the_Ti_leaves_just_above_it_as": "Ti", "ratio_to_the_frozen_removal_energy": 0.96}, "the_kicked_atoms": {"about": "In r²SCAN, before the kick. Bonds are judged by distance, up to 1.25 times the covalent radii's sum, but none is counted between a compound's cations, and only one for an H on a non-metal. Bader's charges scatter by about 0.1 e between like atoms.", "kicked_mass_Da": 47.9, "depth_of_the_Ti_under_the_highest_atom_Å": 0.88, "bonds_to_the_rest_Å": {"Ti–O": [2.06, 2.07, 2.11, 2.11, 2.4]}, "Bader_charges_e": {"the_kicked_Ti": 1.43, "mean_of_the_atoms_that_hold_it": {"O": -1.41}}}, "frozen_removal_energy": {"about": "The energy to take the kicked atoms far away with every atom frozen, theirs and the slab's, as single points on the r²SCAN structure. The slab and the free atoms are each neutral, and each the lowest that a few starting spins led to. The other methods start from r²SCAN's electronic states, and only rVV10 has long-range dispersion. Nothing relaxes, so it's more than a desorption energy.", "eV": {"r²SCAN": 6.02, "r²SCAN+rVV10": 6.34, "PBEsol": 7.37, "RPBE": 5.48}, "the_methods": "agree that it costs energy", "spread_eV": 1.89, "spread_%_of_r²SCAN's": 31.5, "moments_in_r²SCAN_μB": {"free Ti": 4, "the slab that is left": 0.0}, "note": "That is r²SCAN's lowest state of the free atom, but the real one's has 2 unpaired electrons, by ASE's table."}, "trials_in_r²SCAN": [{"kick_eV": 5.645, "outcome": "the Ti turned back", "after_fs": 265, "steps_calculated": 102, "highest_rise_Å": 4.0, "gained_by_changes_of_spin_state_eV": 0.01, "drift_of_the_total_energy_%_of_the_kick": -0.4}, {"kick_eV": 5.955, "outcome": "Ti leaves", "after_fs": 230, "steps_calculated": 90, "highest_rise_Å": 4.81, "kinetic_energy_along_the_normal_eV": 0.19, "binding_that_remains_eV": 0.13, "spare_eV": 0.06, "gained_by_changes_of_spin_state_eV": 0.02, "drift_of_the_total_energy_%_of_the_kick": 0.1}, {"kick_eV": 8.722, "outcome": "Ti leaves", "after_fs": 104, "steps_calculated": 51, "highest_rise_Å": 4.54, "kinetic_energy_along_the_normal_eV": 3.04, "binding_that_remains_eV": 0.14, "spare_eV": 2.91, "gained_by_changes_of_spin_state_eV": 0.24, "drift_of_the_total_energy_%_of_the_kick": -0.1}], "the_slowest_flight_that_left": {"about": "In r²SCAN, after the kick of 5.955 eV. The rise, the kinetic energy and the pull are along the normal, for the centre of mass of the kicked atoms with any ligands that hung on them, less any that have broken away. Their moment is that within the PAW spheres, which hold only part of it.", "columns": ["fs", "rise_Å", "kinetic_energy_eV", "the_cell's_potential_energy_eV", "pull_back_eV_per_Å", "moment_μB"], "rows": [[10.56, 0.5, 5.22, 0.72, 1.78, 1.0], [22.78, 1.04, 4.28, 1.52, 1.99, 1.53], [36.54, 1.57, 3.13, 2.61, 2.19, 1.91], [49.93, 2.01, 2.3, 3.38, 1.57, 2.12], [69.58, 2.55, 1.54, 3.93, 1.23, 2.29], [92.04, 3.05, 0.98, 4.59, 0.8, 2.4], [117.3, 3.5, 0.65, 4.78, 0.69, 2.45], [153.79, 4.02, 0.38, 4.98, 0.3, 2.5], [198.7, 4.52, 0.25, 5.03, 0.26, 2.51]], "hardest_pull_eV_per_Å": 2.27, "at_a_rise_of_Å": 1.48, "as_Ti_comes_clear": {"angle_from_the_normal_deg": 48, "kinetic_energy_of_its_sideways_motion_eV": 0.24, "kinetic_energy_of_the_slab_eV": 0.51, "largest_move_of_an_atom_of_the_slab_Å": 0.26}}, "least_energy_of_a_particle_that_could_give_the_kick": {"about": "By the kinematics of one elastic head-on collision, from the r²SCAN threshold. They hold only for one direct hit from behind the atom, as by an electron that has crossed a thin foil, and aren't thresholds for a plasma's ions.", "an_ion_eV": {"He": 20.4, "Ne": 6.95, "Ar": 5.85, "Kr": 6.27, "Xe": 7.41}, "an_electron_keV": 114.0}, "tests_of_the_method": {"The frozen removal energy in r²SCAN on a shifted 4×4 mesh": {"eV": 5.99, "difference_eV": -0.03, "difference_%": -0.4}}, "structure": {"about": "In Å, with atoms counted from 0.", "cell": [[8.449, 0.0, 0.0], [0.0, 8.449, 0.0], [0.0, 0.0, 21.2]], "symbols": ["Ti", "Ti", "Ti", "Ti", "Ti", "Ti", "Ti", "Ti", "N", "N", "N", "N", "N", "N", "N", "N", "Ti", "Ti", "Ti", "Ti", "Ti", "Ti", "Ti", "Ti", "N", "N", "N", "N", "N", "N", "N", "N", "Ti", "Ti", "Ti", "Ti", "N", "N", "N", "N", "Ti", "Ti", "Ti", "Ti", "Ti", "Ti", "N", "Ti", "Ti", "Ti", "Ti", "N", "N", "O", "O", "O", "Ti", "Ti", "O", "O", "O", "O", "N", "O"], "positions": [[2.112, 4.224, 2.0], [4.224, 6.336, 2.0], [2.112, 0.0, 2.0], [4.224, 2.112, 2.0], [6.336, 4.224, 2.0], [0.0, 6.336, 2.0], [6.336, 0.0, 2.0], [0.0, 2.112, 2.0], [4.224, 4.224, 2.0], [6.336, 6.336, 2.0], [4.224, 0.0, 2.0], [6.336, 2.112, 2.0], [0.0, 4.224, 2.0], [2.112, 6.336, 2.0], [0.0, 0.0, 2.0], [2.112, 2.112, 2.0], [4.224, 4.224, 4.112], [6.336, 6.336, 4.112], [4.224, 0.0, 4.112], [6.336, 2.112, 4.112], [0.0, 4.224, 4.112], [2.112, 6.336, 4.112], [0.0, 0.0, 4.112], [2.112, 2.112, 4.112], [6.336, 4.224, 4.112], [0.0, 6.336, 4.112], [6.336, 0.0, 4.112], [0.0, 2.112, 4.112], [2.112, 4.224, 4.112], [4.224, 6.336, 4.112], [2.112, 0.0, 4.112], [4.224, 2.112, 4.112], [6.432, 4.245, 6.244], [0.0, 6.35, 6.171], [6.334, -0.014, 6.223], [0.0, 2.102, 6.374], [0.0, 4.239, 6.237], [2.095, 6.334, 6.252], [0.0, -0.006, 6.265], [2.134, 2.121, 6.263], [0.0, 0.125, 8.272], [2.002, 2.12, 8.264], [10.564, -0.014, 6.224], [4.224, 2.021, 6.181], [10.466, -4.204, 6.245], [4.224, -2.067, 6.271], [4.224, 0.005, 6.252], [4.224, -0.2, 8.295], [6.446, 2.12, 8.264], [4.224, -3.937, 8.329], [6.137, -2.107, 8.271], [6.315, 2.121, 6.263], [6.353, -2.115, 6.253], [6.311, -4.217, 8.455], [2.118, 8.452, 8.466], [4.224, 2.107, 8.32], [0.0, 4.13, 8.27], [2.31, 6.342, 8.271], [4.224, -2.078, 9.205], [-0.001, 6.335, 8.36], [2.137, 4.232, 8.455], [6.331, 0.003, 8.466], [8.448, 2.128, 8.628], [4.224, -4.271, 6.286]], "held_atoms": [0, 1, 2, 3, 4, 5, 6, 7, 8, 9, 10, 11, 12, 13, 14, 15, 16, 17, 18, 19, 20, 21, 22, 23, 24, 25, 26, 27, 28, 29, 30, 31], "kicked_atoms": [49], "direction_of_the_kick": [0, 0, 1], "moves_of_over_0.2_Å_by_the_end_of_the_trial_at_5.955_eV": {"Ti 49": [0.01, 1.13, 4.81], "Ti 50": [-0.21, -0.09, 0.09], "O 55": [0.0, -0.21, -0.04], "Ti 57": [0.23, -0.1, 0.1]}}, "run_times": ["r²SCAN relaxation in VASP (64 atoms): 1,088 s on 32 vCPUs (Intel Xeon).", "single point in VASP (r²SCAN), 6 runs (63 to 64 atoms): 180 to 613 s each on 32 vCPUs (AMD EPYC, Intel Xeon).", "single points of a free atom or molecule in VASP, in several spin states (r²SCAN) (1 atoms): 1,972 s on 16 vCPUs (AMD EPYC).", "a leg of a r²SCAN trajectory in VASP, 12 runs (64 atoms): 2,078 to 5,763 s each on 32 vCPUs (AMD EPYC, Intel Xeon).", "single points in VASP (r²SCAN, r²SCAN+rVV10, PBEsol, RPBE), 2 runs (63 to 64 atoms): 181 to 388 s each on 32 vCPUs (AMD EPYC).", "single points of a free atom or molecule in VASP, in several spin states (r²SCAN, r²SCAN+rVV10, PBEsol, RPBE) (1 atoms): 1,097 s on 16 vCPUs (AMD EPYC).", "r²SCAN single point in VASP, with Bader's charges by critic2 (64 atoms): 155 s on 32 vCPUs (AMD EPYC)."]}